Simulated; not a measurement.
{"formula": "Mg2Pt3Al5", "space_group": "Cmc2_1", "property": "Bader charges", "method": {"name": "r²SCAN, with Bader's analysis of the density", "program": "our DFT code", "known_error": "In our tests on over 100 crystals, our DFT code's and VASP's mean charges of an element differed by 0.01 e in the median, and by about 0.3 e at most, in perchlorates, where our DFT code's match a calculation with all the electrons."}, "notes": ["Sites are numbered by element in the order of the structure's list, and are given only where an element's atoms differ by 0.05 e or more.", "A Bader charge is not an oxidation state: in a salt it's usually smaller, and in an alloy it also counts how the atoms share the space.", "Our own script averages the atoms' charges, and gives any maximum of the density on a bond between two like atoms of a non-metal or metalloid to those atoms.", "Electrons between the atoms, as in an electride, count as an atom's unless the density has a maximum there.", "The values leave out spin–orbit coupling."], "structure": {"cell": {"a": 4.16, "b": 24.26, "c": 6.573}, "sites": [["Mg", "4a", 0, 0.0254, 0], ["Mg", "4a", 0, 0.316, 0.1554], ["Pt", "4a", 0, 0.1175, 0.7706], ["Pt", "4a", 0, 0.2764, 0.6855], ["Pt", "4a", 0, 0.4591, 0.7925], ["Al", "4a", 0, 0.0946, 0.3936], ["Al", "4a", 0, 0.2053, 0.9728], ["Al", "4a", 0, 0.2099, 0.3895], ["Al", "4a", 0, 0.3771, 0.5485], ["Al", "4a", 0, 0.4406, 0.1731]], "relaxed_in": "r²SCAN", "starting_structure": "a calculated one from the Alexandria database"}, "values": {"mean_charges_e": {"Mg": 1.62, "Pt": -3.9, "Al": 1.69}, "charges_of_unlike_sites_e": {"Pt1": -3.86, "Pt2": -4.19, "Pt3": -3.63, "Al1": 1.51, "Al2": 1.95, "Al3": 1.4, "Al4": 1.76, "Al5": 1.83}, "mean_basin_volumes_Å3": {"Mg": 5.9, "Pt": 37.2, "Al": 8.5}}, "ground_state": {"method": "r²SCAN", "program": "our DFT code", "energy_above_hull_meV_per_atom": 81, "magnetic_order": "none"}, "run_times": {"this_property": ["Our DFT code, r²SCAN single point with Bader charges (20 atoms, 336 k-points): 29 s on 16 vCPUs (AMD EPYC)."]}}